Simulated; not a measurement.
{"formula": "La12Co5Ni", "space_group": "C2/m", "property": "orbital make-up of the electronic states", "method": {"name": "r²SCAN+rVV10, with Löwdin's projections of the states", "program": "our DFT code", "known_error": "In our tests on 61 crystals, our DFT code and VASP agreed within 0.05 eV on a centre and 1 point on a share nine times in ten, but another choice of orbitals often changes a share by 10 to 60% of itself, and typically moves a centre by 0.1 eV, or by 0.3 for an early metal's d and 0.7 for a metal's p."}, "notes": ["Our DFT code projects the states on free atoms' orbitals, made orthogonal by Löwdin's method, and our own script averages over energy, so counts and shares are approximate.", "A shell's centre is the mean energy of the middle 80% of its filled states, over all its element's atoms, and its marks are the means around their 10% and 90% points. Its count includes its share of the bonds, so a formally empty shell has one too.", "Energies are from the Fermi level, and states are counted down to −12 eV, or −17 for La 5d. A shell may have gaps between its marks, so its centre is a mean and needn't be a level. Weight in a distant band can pull a mark far out, and the centre too.", "Densities of states are of both spins, and are converged to about 5%, except beside narrow peaks and in dips. Those at the Fermi level are averaged over about 0.1 eV, so beside a steep edge they take in its tail.", "The rest of the states lies in shells that aren't named, such as most elements' outer s, or in no orbital, as between the atoms. Most metals' empty p shells aren't projected on, so their neighbours' counts and shares take in part of that weight.", "The d shell of La is wide enough to take in part of the neighbours' states, so its weight in the filled states and at the Fermi level can be too high.", "The f shell of La is empty in the free atom, so its count is mixed in from other states, and its weight in the filled states and at the Fermi level depends much on the projection.", "The remaining notes are on the crystal's structure and ground state.", "r²SCAN puts the magnetic metals Cr, Fe and Co too low in energy beside many of their compounds, so one that has been made can seem unstable, most of all where that element is among its competing phases."], "caution": "The crystal's structure or ground state is in some doubt; see the notes after the results.", "structure": {"cell": {"a": 7.014, "b": 12.264, "c": 12.748, "beta": 99.5}, "sites": [["La", "4i", 0.1901, 0, 0.6159], ["La", "4i", 0.3684, 0, 0.1168], ["La", "8j", 0.1339, 0.1662, 0.8858], ["La", "8j", 0.2015, 0.329, 0.6158], ["Co", "2a", 0, 0, 0], ["Co", "4g", 0, 0.3339, 0], ["Co", "4h", 0, 0.1664, 0.5], ["Ni", "2d", 0, 0.5, 0.5]], "relaxed_in": "r²SCAN+rVV10", "starting_structure": "a calculated one from the Alexandria database"}, "values": {"filled_shells": {"La 5d": {"electrons_per_atom": 2.2, "centre_eV": -1.65, "lower_mark_eV": -2.7, "upper_mark_eV": -0.3}, "La 4f": {"electrons_per_atom": 0.2, "centre_eV": -1.45, "lower_mark_eV": -2.4, "upper_mark_eV": -0.2}, "Co 3d": {"electrons_per_atom": 8.0, "centre_eV": -1.68, "lower_mark_eV": -2.3, "upper_mark_eV": -1.2}, "Ni 3d": {"electrons_per_atom": 8.8, "centre_eV": -2.37, "lower_mark_eV": -2.7, "upper_mark_eV": -1.8}}, "states_at_the_fermi_level_per_eV_per_atom": 0.96, "mean_states_per_eV_per_atom_in_ranges_from_the_fermi_level": {"−1.5 to 0 eV": 1.04, "−0.3 to 0 eV": 0.9, "0 to 0.3 eV": 1.01, "0 to 1.5 eV": 1.54}, "shares_at_the_fermi_level_percent": {"La 5d": 69, "Co 3d": 8, "La 4f": 6, "Ni 3d": 1, "the rest": 17}, "states_at_the_fermi_level_per_eV_per_atom_of_its_element": {"La 5d": 0.99, "La 4f": 0.087, "Co 3d": 0.26, "Ni 3d": 0.1}}, "ground_state": {"method": "r²SCAN+rVV10", "program": "our DFT code", "energy_above_hull_meV_per_atom": 120, "magnetic_order": "ferromagnetic"}, "notes_on_the_results": {"notes": ["Within 1.5 eV of the Fermi level the density of states, per eV and atom and averaged over about 0.1 eV, is highest (3.26) at the lower end of that range. Within 1.5 eV of the Fermi level it is lowest (0.37) at −0.65 eV.", "The remaining notes are on the crystal's structure and ground state.", "DFT often gives a metal weak moments that the real one lacks, so this one's may not be real."]}, "run_times": {"this_property": ["Our DFT code, r²SCAN+rVV10 single point with density of states, 2 runs (18 atoms, 108 k-points, 726-point k-mesh for the density of states, spin-polarised): 9.4 to 15 min each on 16 vCPUs (Intel Xeon)."]}}